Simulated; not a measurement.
{"formula": "CuAl2", "space_group": "I4/mmm", "property": "orbital make-up of the electronic states", "method": {"name": "r²SCAN, with Löwdin's projections of the states", "program": "our DFT code", "known_error": "In our tests on 61 crystals, our DFT code and VASP agreed within 0.05 eV on a centre and 1 point on a share nine times in ten, but another choice of orbitals often changes a share by 10 to 60% of itself, and typically moves a centre by 0.1 eV, or by 0.3 for an early metal's d and 0.7 for a metal's p."}, "notes": ["Our DFT code projects the states on free atoms' orbitals, made orthogonal by Löwdin's method, and our own script averages over energy, so counts and shares are approximate.", "A shell's centre is the mean energy of the middle 80% of its filled states, over all its element's atoms, and its marks are the means around their 10% and 90% points. Its count includes its share of the bonds, so a formally empty shell has one too.", "Energies are from the Fermi level, and states are counted down to −12 eV, or −17 for Al 3p. A shell may have gaps between its marks, so its centre is a mean and needn't be a level. Weight in a distant band can pull a mark far out, and the centre too.", "Densities of states are of both spins, and are converged to about 5%, except beside narrow peaks and in dips. Those at the Fermi level are averaged over about 0.1 eV, so beside a steep edge they take in its tail.", "The rest of the states lies in shells that aren't named, such as most elements' outer s, or in no orbital, as between the atoms. Most metals' empty p shells aren't projected on, so their neighbours' counts and shares take in part of that weight."], "values": {"filled_shells": {"Cu 3d": {"electrons_per_atom": 9.7, "centre_eV": -4.02, "lower_mark_eV": -5.2, "upper_mark_eV": -2.9}, "Al 3p": {"electrons_per_atom": 2.3, "centre_eV": -4.52, "lower_mark_eV": -8.9, "upper_mark_eV": -0.9}}, "states_at_the_fermi_level_per_eV_per_atom": 0.34, "mean_states_per_eV_per_atom_in_ranges_from_the_fermi_level": {"−1.5 to 0 eV": 0.35, "−0.3 to 0 eV": 0.33, "0 to 0.3 eV": 0.35, "0 to 1.5 eV": 0.34}, "shares_at_the_fermi_level_percent": {"Al 3p": 54, "Cu 3d": 10, "the rest": 37}, "states_at_the_fermi_level_per_eV_per_atom_of_its_element": {"Cu 3d": 0.097, "Al 3p": 0.27}}, "structure": {"cell": {"a": 2.756, "c": 11.219}, "sites": [["Cu", "2a", 0, 0, 0], ["Al", "4e", 0, 0, 0.3455]], "relaxed_in": "r²SCAN", "starting_structure": "a calculated one from the Alexandria database"}, "ground_state": {"method": "r²SCAN", "program": "our DFT code", "energy_above_hull_meV_per_atom": 123, "magnetic_order": "none"}, "notes_on_the_results": {"notes": ["Within 1.5 eV of the Fermi level the density of states, per eV and atom and averaged over about 0.1 eV, is highest (0.38) at +0.40 eV. Within 1.5 eV of the Fermi level it is lowest (0.28) at +1.35 eV.", "The remaining notes are on the crystal's structure and ground state.", "The crystal lies 123 meV per atom above another structure of this formula, one from the Materials Project in space group Fm-3m."]}, "run_times": {"this_property": ["Our DFT code, r²SCAN single point with density of states (3 atoms, 13×13×13 k-mesh, 24×24×24 k-mesh for the density of states): 20 s on 4 vCPUs (Intel Xeon)."]}}